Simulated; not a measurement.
{"formula": "MgTi2Se4", "space_group": "C2/m", "property": "relaxed structure and formation energy", "method": {"name": "r²SCAN", "program": "dft", "known_error": "On compounds other than oxides and halides in our tests, it missed measured formation enthalpies by 0.06 eV per atom and volumes by 1.6% on average. Its competing phases and elements may have used any of our builds. Put on one zero, their energies agreed within 0.13 meV per atom in nine of ten, but about one magnetic run in fifty ended in another state."}, "notes": ["A learned potential took the relaxation's first steps, and DFT finished it. No distortion of lower symmetry was looked for, except any that an order of spins or orbitals brings, so the crystal may be unstable against one.", "The hull is built from a list of measured and predicted phases of these elements, in the same method. Most of those were relaxed by a learned potential and then loosely by DFT, which in a few left the potential's cell as it was.", "In our tests the cohesive energies of 22 transition metals missed by 0.4 eV per atom on average, and a compound carries its elements' errors in proportion.", "The states at the Fermi level are averaged over about 0.1 eV.", "A label such as Se1 counts that element's sites, in the structure's order.", "The formation energy is relative to hcp Mg, ω-Ti (lower in r²SCAN than its usual form) and trigonal Se.", "Our list of phases has no other structure of this formula, so none was compared.", "Without a U, r²SCAN can turn an insulating sulfide or selenide with moments into a metal, as r²SCAN did GaV₄S₈ in our tests, though most such metals had no gap in HSE06 either.", "r²SCAN can give a metal moments that are too large, or that the real one lacks, and can choose the wrong order."], "values": {"formation_energy_eV_per_atom": -1.38, "energy_above_hull_meV_per_atom": 12, "cohesive_energy_eV_per_atom": 4.41, "band_gap_eV": 0.0, "states_at_fermi_level_per_eV_per_atom": 0.24, "unenhanced_sommerfeld_coefficient_mJ_per_K2_per_mol_of_atoms": 0.57, "density_g_per_cm3": 4.9, "volume_Å3_per_atom": 21.12, "magnetic_order": "ferromagnetic", "kind_of_order_is_decided_in_this_method": true, "net_moment_μB_per_formula_unit": 2.0, "dimensions_of_bonding": 3, "is_polar": false, "nearest_neighbours_Å": {"Ti–Se": 2.55, "Mg–Se": 2.7}, "neighbours": {"Mg": "6 Se (2 at 2.70 and 4 at 2.72 Å) [MgSe₆ octahedron, angles 85 to 95°]", "Ti": "6 Se at 2.55 to 2.72 Å, 1 Mg at 3.25 Å and 2 Ti at 3.27 Å [TiSe₆ octahedron, angles 81 to 100°]", "Se1": "3 Ti (2 at 2.55 and 1 at 2.56 Å) and 1 Mg at 2.70 Å", "Se2": "3 Ti (2 at 2.68 and 1 at 2.72 Å) and 2 Mg at 2.72 Å"}, "shortest_distances_of_other_pairs_Å": {"Mg–Mg": 3.67}, "lowest_mixture_of_other_formulas": [{"formula": "Ti2Se3", "space_group": "P2_1/m", "share_of_atoms": 0.714, "formation_energy_eV_per_atom": -1.359, "structure_is_from": "OQMD"}, {"formula": "MgSe", "space_group": "P6_3mc", "share_of_atoms": 0.286, "formation_energy_eV_per_atom": -1.473, "structure_is_from": "the Materials Project"}], "energy_above_that_mixture_meV_per_atom": 12}, "structure": {"cell": {"a": 13.949, "b": 3.668, "c": 6.39, "beta": 115.27}, "sites": [["Mg", "2a", 0, 0, 0], ["Ti", "4i", 0.2563, 0, 0.294], ["Se", "4i", 0.1193, 0, 0.4615], ["Se", "4i", 0.3596, 0, 0.0169]], "relaxed_in": "r²SCAN", "before_relaxation": {"source": "a calculated one from the Alexandria database", "space_group": "C2/m", "cell": {"a": 14.029, "b": 3.652, "c": 6.41, "beta": 114.99}, "sites": [["Mg", "2a", 0, 0, 0], ["Ti", "4i", 0.2555, 0, 0.2926], ["Se", "4i", 0.1193, 0, 0.4616], ["Se", "4i", 0.3596, 0, 0.0192]]}}, "notes_on_the_results": {"notes": ["Through its 6 Se, Mg shares faces with 2 Ti, edges with 2 Mg, and corners with 12 Ti. Through its 6 Se, Ti shares a face with 1 Mg, edges with 6 Ti, and corners with 6 Mg.", "The MgSe in the mixture lies 11 meV per atom below a measured form, which is in space group Fm-3m (COD 9008673).", "It has no gap, as the valence and conduction bands overlap, by at least 0.30 eV."]}, "run_times": {"relaxation_and_ground_state": ["The learned potential PET-MAD, first guess at the structure, which DFT may not use (7 atoms): 16 s on 4 vCPUs (AMD EPYC).", "r²SCAN single point, 8 runs (7 atoms): from 9 s (240 k-points, light settings) to 27 s (240 k-points, spin-polarised, light settings) on 4 vCPUs (AMD EPYC), summing to 2.2 min.", "r²SCAN single point, 12 runs (spin-polarised): from 9 s (14 atoms, 120 k-points, light settings) to 29 s (14 atoms, 324 k-points) on 16 vCPUs (AMD EPYC), summing to 3.0 min.", "r²SCAN relaxation (7 atoms, 288 k-points, spin-polarised, 7 steps): 18 s on 16 vCPUs (AMD EPYC).", "r²SCAN single point with band energies, 3 runs (7 atoms, 648 k-points, spin-polarised): from 13 s (bands at 15 k-points) to 24 s (bands at 414 k-points) on 16 vCPUs (AMD EPYC), summing to 52 s.", "Together these used 76 vCPU-minutes."]}}